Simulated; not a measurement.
{"formula": "ZrPdZn2", "space_group": "F-43m", "property": "plasma frequency and Fermi velocity", "method": {"name": "r²SCAN", "program": "The DFT code and BoltzTraP2 26.3.1", "known_error": "In our tests on 28 metals, its plasma frequencies missed the measured ones by 13% in the median and were mostly too high, most of all in the magnets Fe and FeSn, at 1.7 and 2.6 times the measured."}, "notes": ["BoltzTraP2 interpolated the bands from 120 irreducible k-points. The sums over the Fermi surface are at 300 K, without spin–orbit coupling. The plasma frequency is Drude's, unscreened. All electrons are taken to have one mean free path λ, which isn't calculated. Correlations that make electrons heavier are left out."], "structure": {"cell": {"a": 6.357}, "sites": [["Zr", "4a", 0, 0, 0], ["Pd", "4c", 0.25, 0.25, 0.25], ["Zn", "4b", 0.5, 0.5, 0.5], ["Zn", "4d", 0.75, 0.75, 0.75]], "relaxed_in": "r²SCAN", "starting_structure": "a calculated one from the Open Quantum Materials Database"}, "values": {"plasma_frequency_eV": 3.64, "rms_fermi_velocity_1e5_m_per_s": 4.62, "resistivity_times_mean_free_path_1e-16_ohm_m2": 18.7}, "ground_state": {"method": "r²SCAN", "program": "dft", "energy_above_hull_meV_per_atom": 33, "magnetic_order": "none"}, "notes_on_the_results": {"notes": ["On their own k-mesh, these sums have 0.38 states per eV and atom at the Fermi level."]}, "run_times": {"this_property": ["r²SCAN single point with band energies, 3 runs (4 atoms, 9×9×9 k-mesh): from 6 s (bands at 56 k-points) to 18 s (bands at 320 k-points) on 4 vCPUs (AMD EPYC), summing to 33 s.", "BoltzTraP2, band interpolation and Boltzmann transport, 2 runs (4 atoms, 3 bands): 9 s (120 irreducible k-points) and 10 s (56 irreducible k-points) on 4 vCPUs (Intel Xeon).", "Together these used 3.5 vCPU-minutes."]}}